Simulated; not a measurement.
{"formula": "TeSe", "space_group": "Pmmn", "property": "plasma frequency and Fermi velocity", "method": {"name": "r²SCAN+rVV10", "program": "The DFT code and BoltzTraP2 26.3.1", "known_error": "In our tests on 28 metals, its plasma frequencies missed the measured ones by 13% in the median and were mostly too high, most of all in the magnets Fe and FeSn, at 1.7 and 2.6 times the measured."}, "caution": "Some of these results are doubtful; see the notes after them.", "values": {"plasma_frequency_eV": null, "rms_fermi_velocity_1e5_m_per_s": null, "resistivity_times_mean_free_path_1e-16_ohm_m2": null}, "structure": {"origin_choice": 2, "cell": {"a": 5.511, "b": 11.278, "c": 6.527}, "sites": [["Te", "2a", 0.25, 0.25, 0.0632], ["Te", "4e", 0.25, 0.5742, 0.2884], ["Se", "2b", 0.25, 0.75, 0.5325], ["Se", "4e", 0.25, 0.0809, 0.8077]], "relaxed_in": "r²SCAN+rVV10", "starting_structure": "a calculated one from the Alexandria database"}, "ground_state": {"method": "r²SCAN+rVV10", "program": "dft", "energy_above_hull_meV_per_atom": 131, "magnetic_order": "none"}, "notes_on_the_results": {"notes": ["The sums over the Fermi surface are at 300 K, without spin–orbit coupling. The plasma frequency is Drude's, unscreened. All electrons are taken to have one mean free path λ, which isn't calculated. Correlations that make electrons heavier are left out. The figures below failed a check, so they are only a guide, and aren't given as values.", "The plasma frequency is 3.78 eV along a, 0.67 along b and 0.59 along c, with a root mean square of 2.24. The root-mean-square velocity is 6.00 × 10⁵ m/s. On their own k-mesh, these sums have 0.18 states per eV and atom at the Fermi level.", "The resistivity times λ is 27.1 × 10⁻¹⁶ Ω m² along a, 416 along b and 475 along c, with a harmonic mean of 72.4.", "These figures aren't settled: between the two densest k-meshes that were used, the lowest, the middle and the highest plasma frequency differ by 0.10, 0.14 and 0.32 eV, and their root mean square by 7%.", "A check of the slopes at some points suggests that the interpolation makes the plasma frequency about 6% too low.", "The remaining notes are on the crystal's structure and ground state.", "The crystal's relaxation moved far from the starting structure.", "Another structure of this formula, one from the Materials Project in space group P1, lies 129 meV per atom below the crystal.", "The ground state's bands, in r²SCAN+rVV10, touch or overlap only slightly, and that functional can close a real gap."]}, "run_times": {"this_property": ["r²SCAN+rVV10 single point with band energies, 24 runs (12 atoms, 108 k-points): from 9 s (bands at 42 k-points) to 81 s (bands at 1,280 k-points) on 16 vCPUs, summing to 19 min.", "BoltzTraP2, band interpolation and Boltzmann transport, 5 runs (12 atoms, 10 bands): from 3 s (42 irreducible k-points) to 15 s (1,578 irreducible k-points) on 4 vCPUs (AMD EPYC), summing to 32 s.", "BoltzTraP2, band interpolation and Boltzmann transport, 2 runs (12 atoms, 10 bands): 65 s (4,199 irreducible k-points) and 7.0 min (11,520 irreducible k-points) on 32 vCPUs.", "Together these used 9.4 vCPU-hours."]}}